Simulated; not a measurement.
{"formula": "C12H9N5PtS2", "space_group": "P-1", "property": "Bader charges", "method": {"name": "r²SCAN+rVV10, with Bader's analysis of the density", "program": "our DFT code", "known_error": "In our tests on over 100 crystals, our DFT code's and VASP's mean charges of an element differed by 0.01 e in the median, and by about 0.3 e at most, in perchlorates, where our DFT code's match a calculation with all the electrons."}, "notes": ["Sites are numbered by element in the order of the structure's list, and are given only where an element's atoms differ by 0.05 e or more.", "A Bader charge is not an oxidation state: in a salt it's usually smaller, and in an alloy it also counts how the atoms share the space.", "Our own script averages the atoms' charges, and gives any maximum of the density on a bond between two like atoms of a non-metal or metalloid to those atoms.", "The values leave out spin–orbit coupling.", "The remaining notes are on the crystal's structure and ground state.", "In a crystal of molecules, the gap in r²SCAN+rVV10 was typically 35 to 45% narrower than by G₀W₀ in our tests."], "caution": "The crystal's structure or ground state is in some doubt; see the notes after the results.", "structure": {"cell": {"a": 7.362, "b": 9.848, "c": 9.73, "alpha": 95.08, "beta": 90.49, "gamma": 109.01}, "sites": [["Pt", "2i", 0.0011, -0.0049, 0.2692], ["C", "2i", 0.0684, 0.7132, 0.6272], ["C", "2i", 0.0648, 0.7277, 0.1536], ["C", "2i", 0.1599, 0.644, 0.0804], ["C", "2i", 0.2082, 0.9203, 0.0261], ["C", "2i", 0.2267, 0.3107, 0.7123], ["C", "2i", 0.2773, 0.701, 0.9763], ["C", "2i", 0.2698, 0.2696, 0.1412], ["C", "2i", 0.2979, 0.841, 0.9459], ["C", "2i", 0.378, 0.4268, 0.6715], ["C", "2i", 0.4152, 0.1623, 0.6851], ["C", "2i", 0.431, 0.7275, 0.3542], ["C", "2i", 0.4506, 0.5923, 0.3625], ["N", "2i", 0.0438, 0.5996, 0.6647], ["N", "2i", 0.0594, 0.3348, 0.7481], ["N", "2i", 0.0974, 0.8666, 0.1318], ["N", "2i", 0.2438, 0.1787, 0.7145], ["N", "2i", 0.2648, 0.3351, 0.0477], ["H", "2i", 0.056, 0.4348, 0.728], ["H", "2i", 0.1375, 0.5348, 0.1052], ["H", "2i", 0.2246, 0.0306, 0.0091], ["H", "2i", 0.3511, 0.6365, 0.9195], ["H", "2i", 0.2986, 0.7478, 0.3784], ["H", "2i", 0.3566, 0.5304, 0.6695], ["H", "2i", 0.3313, 0.5028, 0.3918], ["H", "2i", 0.385, 0.8886, 0.8626], ["H", "2i", 0.4229, 0.0552, 0.6909], ["S", "2i", 0.1078, 0.8715, 0.5653], ["S", "2i", 0.2915, 0.1803, 0.2749]], "relaxed_in": "r²SCAN+rVV10", "starting_structure": "a measured one from the Crystallography Open Database"}, "values": {"mean_charges_e": {"Pt": 0.55, "C": 0.35, "N": -1.31, "H": 0.14, "S": 0.23}, "charges_of_unlike_sites_e": {"C1": 0.61, "C2": 1.03, "C3": 0.01, "C4": 0.47, "C5": 1.04, "C6": 0.0, "C7": 0.59, "C8": 0.01, "C9": 0.01, "C10": 0.47, "C11": 0.01, "C12": -0.01, "N1": -1.34, "N2": -1.36, "N3": -1.28, "N4": -1.27, "N5": -1.29, "H1": 0.52, "H2": 0.12, "H3": 0.1, "H4": 0.1, "H5": 0.08, "H6": 0.09, "H7": 0.1, "H8": 0.08, "H9": 0.1}, "mean_basin_volumes_Å3": {"Pt": 21.4, "C": 10.3, "N": 16.2, "H": 5.7, "S": 25.7}}, "ground_state": {"method": "r²SCAN+rVV10", "program": "our DFT code", "energy_above_hull_meV_per_atom": 247, "magnetic_order": "none"}, "notes_on_the_results": {"notes": ["The remaining notes are on the crystal's structure and ground state.", "The crystal's relaxation moved far from the starting structure."]}, "run_times": {"this_property": ["Our DFT code, r²SCAN+rVV10 single point with Bader charges (58 atoms, 60 k-points): 54 s on 16 vCPUs (Intel Xeon)."]}}